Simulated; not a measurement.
{"formula": "Mo5CoRh6", "space_group": "Immm", "property": "magnetocrystalline anisotropy and orbital moments", "method": {"name": "r²SCAN with spin–orbit coupling, in the projected form, by second variation, summed by tetrahedra", "program": "dft", "known_error": "On 20 ferromagnetic metals in our tests, given their measured structures and orders, it had the measured easy direction for 16 and the anisotropy constant within a factor of two for 10, but another order can reverse its sign. r²SCAN has no unique form for spins that can tilt. On 60 random magnets with small cells, in the DFT code but with smearing, older PAW data and coarser k-meshes, the spin–orbit part in its multicollinear form, which we trust less, differed from the projected form's by a median of 21%, and had the other sign for 6. In the projected form, second variation came within 10% of self-consistent runs for 56 of the 58 of those that had both."}, "notes": ["The anisotropy is for 0 K, and includes the dipolar energy. We haven't tested the orbital moments against measurements.", "An element's sites are numbered as they come in the structure.", "The remaining notes are on the crystal's structure and ground state.", "r²SCAN puts the magnetic metals Cr, Fe and Co too low in energy beside many of their compounds, so one that has been made can seem unstable, most of all where that element is among its competing phases.", "r²SCAN can give a metal moments that are too large, or that the real one lacks, and can choose the wrong order."], "caution": "The crystal's structure or ground state is in some doubt; see the notes after the results.", "values": {"anisotropy_constant_MJ_per_m3": 0.14, "anisotropy_energy_meV_per_magnetic_atom": 0.15, "easy_axis": "a", "hard_axis": "c", "direction_is_clear_of_the_k_point_error": true, "spin_magnetisation_T": 0.13, "orbital_moments_μB": {"spins along a": {"Mo1": 0.006, "Mo2": 0.002, "Co": 0.084, "Rh1": 0.006}, "spins along b": {"Mo1": -0.002, "Mo2": 0.001, "Co": 0.086, "Rh1": 0.003}}}, "structure": {"cell": {"a": 3.838, "b": 7.694, "c": 11.527}, "sites": [["Mo", "2a", 0, 0, 0], ["Mo", "4i", 0, 0, 0.334], ["Mo", "4j", 0.5, 0, 0.1655], ["Co", "2d", 0.5, 0, 0.5], ["Rh", "4h", 0, 0.2428, 0.5], ["Rh", "8l", 0, 0.2513, 0.1667]], "relaxed_in": "r²SCAN", "starting_structure": "a calculated one from the Alexandria database"}, "ground_state": {"method": "r²SCAN", "program": "dft", "energy_above_hull_meV_per_atom": 60, "magnetic_order": "ferromagnetic", "kind_of_order_is_decided_in_this_method": false}, "notes_on_the_results": {"notes": ["Spin–orbit coupling is added to the collinear state by second variation. In r²SCAN the spin moments within atomic spheres are Mo1 0.03, Mo2 −0.05, Co 1.90, Rh1 0.09 μB.", "The easiest direction is a. Spins along b cost 0.148 meV per magnetic atom more, and along c, the hardest, 0.189. The barrier between the first two is K = 0.139 MJ/m³, to within about 0.035 from the k-points and how they are summed.", "In meV per magnetic atom, the energy along b less that along a is made of +0.128 from spin–orbit coupling in second variation with smearing, +0.015 from removing the smearing and +0.005 from the dipolar fields between the atoms (without a sample's shape). Half the change in each element's spin–orbit energy is Mo −0.042, Co +0.110, Rh +0.057. That splits what two elements cause together equally between them, and would add up to the first part if second order were exact.", "Orbital moments are means over a site's atoms, projected on orthogonalised (Löwdin) atomic orbitals, in second variation, and positive where parallel to the atom's spin.", "The anisotropy field 2|K|/M would be 2.73 T and the hardness 3.26, but no field, magnetic hardness or energy product is given as a value where μ₀M is under 0.2 T.", "The dipolar part is summed over the spin density of the run without spin–orbit coupling. It leaves out each atom's field on itself, taking an atom to be all the points that lie nearest to it.", "In its projected form, r²SCAN sees the spin density only along the direction that is being tested, so a tilt of the spins away from that direction has no exchange field.", "The finest k-mesh has 3,000 points. The directions' energies are summed on it by tetrahedra, which have no smearing but converge more slowly with the k-mesh. The density, the spin and orbital moments and the elements' shares have a Gaussian smearing of 0.1 eV. The PAW data and the cutoff, of 561 eV, are the defaults of the DFT code.", "The remaining notes are on the crystal's structure and ground state.", "The magnetic order is undecided, since the lowest states are too close to rank with confidence."]}, "run_times": {"this_property": ["r²SCAN single point (12 atoms, 375 k-points, spin-polarised): 95 s on 8 vCPUs (Intel Xeon).", "NumPy and SciPy, dipolar sum over the spin density: 12 s on 8 vCPUs (Intel Xeon).", "r²SCAN single point with force-theorem magnetic anisotropy, continued from the converged state (12 atoms, 375 k-points, 3,000-point k-mesh for the non-self-consistent bands, spin-polarised): 12 min on 8 vCPUs (Intel Xeon).", "Together these used 1.8 vCPU-hours."]}}